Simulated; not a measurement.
{"formula": "Li2VF6", "space_group": "P4_2/mnm", "property": "infrared spectrum", "method": {"name": "r²SCAN+U (U = 1 eV on V), from the harmonic vibrations at Γ and the Born charges, with those charges from Berry phases, and with the electronic permittivity in HSE06", "program": "dft", "known_error": "In our tests of r²SCAN on 200 measured infrared and Raman lines of 41 crystals, half of the frequencies were within 1.6% and nine in ten within 7%, soft ones worst, but no intensity was compared with a measurement; none of those tests was on a magnet."}, "notes": ["In our tests HSE06's electronic permittivity was 5% below the measured one in MnO, and 7 to 25% below PBEsol+U's in four oxides.", "By symmetry, the optical modes are 4A1g + 2B1g + 4B2g + 6Eg, seen in Raman spectra alone; 4A2u + 8Eu, seen in infrared spectra alone; and A1u + 2A2g + 5B1u + B2u, seen in neither.", "Only a few kinds of bond are examined in naming a mode's motion, so it may also stretch others.", "The lines are at their harmonic, transverse frequencies. Stability away from Γ wasn't calculated. Intensities are areas, averaged over directions and for a mole of the formula as it's written. A relative one has the largest as 100, and is null where symmetry forbids the line. Brackets give the direction of the field that is absorbed. Only the main shares of the kinetic energy are given.", "The remaining notes are on the crystal's structure and ground state.", "In our tests on five chlorides and bromides, the gap in r²SCAN with a U was up to 1.5 eV too narrow. We have tested no fluoride, whose gap may be several eV too narrow.", "r²SCAN+U can choose the wrong magnetic order, or give one to a crystal that really has none.", "A U can give moments to a compound with one d electron that really has none, as it does the metal SrVO₃, and VO₂, whose ions really pair."], "caution": "The crystal's structure or ground state is in some doubt; see the notes after the results.", "structure": {"cell": {"a": 4.566, "c": 8.921}, "sites": [["Li", "4e", 0, 0, 0.3321], ["V", "2a", 0, 0, 0], ["F", "4f", 0.2809, 0.2809, 0], ["F", "8j", 0.305, 0.305, 0.3453]], "relaxed_in": "r²SCAN+U (U = 1 eV on V)", "starting_structure": "a calculated one from the Materials Project"}, "values": {"infrared_active_lines": 12, "strongest_line_cm-1": 557, "its_intensity_km_per_mol": 1127, "total_intensity_km_per_mol": 3734, "highest_polar_longitudinal_frequency_cm-1": 724, "lines": [{"frequency_cm-1": 68, "symmetry": "B1g", "relative_intensity": null, "raman_active": true, "kinetic_energy": "F 100%", "motion": "turns VF₆ groups"}, {"frequency_cm-1": 98, "symmetry": "Eu (⊥ c)", "relative_intensity": 0, "raman_active": false, "kinetic_energy": "F 60%, V 36%", "motion": "shifts VF₆ groups"}, {"frequency_cm-1": 118, "symmetry": "A2g", "relative_intensity": null, "raman_active": false, "kinetic_energy": "F 100%", "motion": "turns VF₆ groups"}, {"frequency_cm-1": 140, "symmetry": "B1u", "relative_intensity": null, "raman_active": false, "kinetic_energy": "F 59%, V 40%", "motion": "shifts VF₆ groups"}, {"frequency_cm-1": 145, "symmetry": "Eg", "relative_intensity": null, "raman_active": true, "kinetic_energy": "F 88%", "motion": "turns VF₆ groups"}, {"frequency_cm-1": 176, "symmetry": "A1u", "relative_intensity": null, "raman_active": false, "kinetic_energy": "F 100%", "motion": "bends VF₆ groups"}, {"frequency_cm-1": 180, "symmetry": "Eg", "relative_intensity": null, "raman_active": true, "kinetic_energy": "F 92%", "motion": "turns VF₆ groups"}, {"frequency_cm-1": 215, "symmetry": "Eu (⊥ c)", "relative_intensity": 37, "raman_active": false, "kinetic_energy": "Li 53%, F 34%"}, {"frequency_cm-1": 224, "symmetry": "B2u", "relative_intensity": null, "raman_active": false, "kinetic_energy": "F 100%", "motion": "bends VF₆ groups"}, {"frequency_cm-1": 233, "symmetry": "Eu (⊥ c)", "relative_intensity": 16, "raman_active": false, "kinetic_energy": "F 88%", "motion": "bends VF₆ groups"}, {"frequency_cm-1": 238, "symmetry": "B1u", "relative_intensity": null, "raman_active": false, "kinetic_energy": "F 75%, Li 23%", "motion": "bends VF₆ groups"}, {"frequency_cm-1": 249, "symmetry": "Eg", "relative_intensity": null, "raman_active": true, "kinetic_energy": "F 61%, Li 39%"}, {"frequency_cm-1": 270, "symmetry": "Eg", "relative_intensity": null, "raman_active": true, "kinetic_energy": "F 55%, Li 45%"}, {"frequency_cm-1": 271, "symmetry": "A2u (∥ c)", "relative_intensity": 10, "raman_active": false, "kinetic_energy": "F 88%", "motion": "bends VF₆ groups"}, {"frequency_cm-1": 273, "symmetry": "B1g", "relative_intensity": null, "raman_active": true, "kinetic_energy": "F 100%", "motion": "bends VF₆ groups"}, {"frequency_cm-1": 284, "symmetry": "Eu (⊥ c)", "relative_intensity": 5, "raman_active": false, "kinetic_energy": "F 76%, V 24%", "motion": "bends VF₆ groups"}, {"frequency_cm-1": 290, "symmetry": "A2g", "relative_intensity": null, "raman_active": false, "kinetic_energy": "F 100%", "motion": "bends VF₆ groups"}, {"frequency_cm-1": 303, "symmetry": "B2g", "relative_intensity": null, "raman_active": true, "kinetic_energy": "F 87%", "motion": "bends VF₆ groups"}, {"frequency_cm-1": 304, "symmetry": "Eu (⊥ c)", "relative_intensity": 12, "raman_active": false, "kinetic_energy": "F 53%, Li 35%", "motion": "bends VF₆ groups"}, {"frequency_cm-1": 311, "symmetry": "A1g", "relative_intensity": null, "raman_active": true, "kinetic_energy": "F 100%", "motion": "bends VF₆ groups"}, {"frequency_cm-1": 328, "symmetry": "A2u (∥ c)", "relative_intensity": 58, "raman_active": false, "kinetic_energy": "Li 67%, F 32%"}, {"frequency_cm-1": 329, "symmetry": "B1u", "relative_intensity": null, "raman_active": false, "kinetic_energy": "Li 49%, F 48%"}, {"frequency_cm-1": 350, "symmetry": "Eg", "relative_intensity": null, "raman_active": true, "kinetic_energy": "Li 94%"}, {"frequency_cm-1": 358, "symmetry": "Eu (⊥ c)", "relative_intensity": 44, "raman_active": false, "kinetic_energy": "Li 82%, F 17%"}, {"frequency_cm-1": 365, "symmetry": "B1u", "relative_intensity": null, "raman_active": false, "kinetic_energy": "F 71%, Li 21%", "motion": "bends VF₆ groups"}, {"frequency_cm-1": 368, "symmetry": "A1g", "relative_intensity": null, "raman_active": true, "kinetic_energy": "Li 89%"}, {"frequency_cm-1": 379, "symmetry": "A2u (∥ c)", "relative_intensity": 1, "raman_active": false, "kinetic_energy": "F 68%, V 18%", "motion": "bends VF₆ groups"}, {"frequency_cm-1": 433, "symmetry": "B2g", "relative_intensity": null, "raman_active": true, "kinetic_energy": "F 60%, Li 40%"}, {"frequency_cm-1": 490, "symmetry": "Eg", "relative_intensity": null, "raman_active": true, "kinetic_energy": "F 98%", "motion": "stretches V–F antisymmetrically"}, {"frequency_cm-1": 504, "symmetry": "A1g", "relative_intensity": null, "raman_active": true, "kinetic_energy": "F 89%", "motion": "stretches V–F antisymmetrically"}, {"frequency_cm-1": 550, "symmetry": "B2g", "relative_intensity": null, "raman_active": true, "kinetic_energy": "F 58%, Li 42%"}, {"frequency_cm-1": 557, "symmetry": "Eu (⊥ c)", "relative_intensity": 100, "raman_active": false, "kinetic_energy": "F 57%, V 41%", "motion": "stretches V–F antisymmetrically"}, {"frequency_cm-1": 558, "symmetry": "A2u (∥ c)", "relative_intensity": 42, "raman_active": false, "kinetic_energy": "F 49%, V 47%", "motion": "stretches V–F antisymmetrically"}, {"frequency_cm-1": 596, "symmetry": "Eu (⊥ c)", "relative_intensity": 5, "raman_active": false, "kinetic_energy": "F 51%, V 41%", "motion": "stretches V–F antisymmetrically"}, {"frequency_cm-1": 616, "symmetry": "A1g", "relative_intensity": null, "raman_active": true, "kinetic_energy": "F 100%", "motion": "stretches V–F symmetrically"}, {"frequency_cm-1": 623, "symmetry": "B2g", "relative_intensity": null, "raman_active": true, "kinetic_energy": "F 96%", "motion": "stretches V–F symmetrically"}, {"frequency_cm-1": 694, "symmetry": "B1u", "relative_intensity": null, "raman_active": false, "kinetic_energy": "F 48%, V 47%", "motion": "stretches V–F antisymmetrically"}]}, "ground_state": {"method": "r²SCAN+U", "program": "dft", "energy_above_hull_meV_per_atom": 0, "magnetic_order": "ferromagnetic", "kind_of_order_is_decided_in_this_method": false}, "notes_on_the_results": {"notes": ["The Born charges, as means over directions and each element's atoms, are 1.20 for Li, 4.23 for V and −1.11 for F. A line's dipole needn't follow from the mean Born charges, since their principal values run from −2.13 to −0.62 for F.", "The remaining notes are on the crystal's structure and ground state.", "The magnetic order is undecided, since the lowest states are too close to rank with confidence."]}, "run_times": {"this_property": ["r²SCAN+U finite-difference Γ-point phonons with their ground state (18 atoms, 72 k-points, spin-polarised): 2.0 min on 16 vCPUs (Intel Xeon).", "r²SCAN+U single point with Berry-phase polarisation (18 atoms, 196 k-points, spin-polarised): 19 s on 4 vCPUs (Intel Xeon).", "r²SCAN+U single point with Berry-phase polarisation, 12 runs (18 atoms, 196 k-points, spin-polarised): 10 to 43 s each on 16 vCPUs (AMD EPYC), summing to 4.2 min.", "HSE06 single point (18 atoms, 32 k-points, spin-polarised): 1.9 min on 16 vCPUs (AMD EPYC).", "HSE06 DFPT permittivity and Born charges with their ground state (18 atoms, 32 k-points, further k-points of its own for the field's response, spin-polarised): 1.7 min on 32 vCPUs (Intel Xeon).", "Together these used 3.1 vCPU-hours."]}}